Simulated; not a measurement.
{"formula": "BaSrZn2O2Se2", "space_group": "P3m1", "property": "Pockels effect", "method": {"name": "r²SCAN perturbation theory for χ⁽²⁾, the Raman tensors, the Born charges and the vibrations at Γ, in a clamped cell at 0 K and at low optical frequency", "program": "The DFT code, with our own scripts for combining those by Veithen, Gonze and Ghosez's formula", "known_error": "In our tests on ten bulk crystals with gaps over 1.5 eV in r²SCAN, a main entry was typically 16% from the measured one and 0.6 to 1.3 times it, but three or four times off against films of AlN and GaN, and other entries were rougher."}, "notes": ["r is in Voigt's notation, with x along a and z along c. Symmetry gives the entries that aren't listed, and all change sign in the inverted crystal.", "Each largest value is over all polarisations of the light and directions of the field. The field's sense, which isn't given, is the one that makes r positive, and its parts' signs follow that.", "A field E changes the refractive index n by −n³rE/2.", "r²SCAN can make the gap of an oxide of Zn far too narrow and the electrons' response too large, as in our tests it made ZnO's d₃₃ three times what Zu et al. (arXiv:2304.14532) measured.", "The remaining notes are on the crystal's structure and ground state.", "The gap in r²SCAN is typically 20 to 30% too narrow, by our tests."], "structure": {"cell": {"a": 4.091, "c": 12.048}, "sites": [["Ba", "1a", 0, 0, 0], ["Sr", "1b", "1/3", "2/3", 0.4996], ["Zn", "1c", "2/3", "1/3", 0.2891], ["Zn", "1c", "2/3", "1/3", 0.7716], ["O", "1c", "2/3", "1/3", 0.4456], ["O", "1c", "2/3", "1/3", 0.9285], ["Se", "1a", 0, 0, 0.6974], ["Se", "1b", "1/3", "2/3", 0.2145]], "relaxed_in": "r²SCAN", "starting_structure": "a calculated one from the Open Quantum Materials Database"}, "values": {"largest_r_pm_per_V": 3.3, "largest_n3r_pm_per_V": 28.2, "largest_n3r_over_the_permittivity_along_the_field_pm_per_V": 3.13, "of_the_largest_r": {"light_polarised": "along c", "field": "along c", "electrons_part_pm_per_V": 1.24, "ions_part_pm_per_V": 2.06, "clamped_permittivity_along_the_field": 9.01, "vibrations_that_give_most": [{"frequency_cm-1": 130, "part_pm_per_V": 1.29, "kinetic_energy": "55% on Sr and 44% on Se"}, {"frequency_cm-1": 118, "part_pm_per_V": 0.88, "kinetic_energy": "54% on Se and 41% on Ba"}]}, "r_pm_per_V": {"r33": -3.3, "r22": 0.67, "r13": -0.19, "r51": -0.18}, "electrons_parts_pm_per_V": {"r33": -1.24, "r22": 0.28, "r13": 0.03, "r51": 0.04}, "ions_parts_pm_per_V": {"r33": -2.06, "r22": 0.38, "r13": -0.22, "r51": -0.21}, "refractive_indices_for_light_polarised": {"across c": 2.287, "along c": 2.045}}, "ground_state": {"method": "r²SCAN", "program": "dft", "energy_above_hull_meV_per_atom": 24, "magnetic_order": "none"}, "notes_on_the_results": {"notes": ["The electrons' response keeps r²SCAN's own gap, which is about 2.6 eV on its k-mesh, though a mesh can miss the band edges. The cell is clamped, as above its acoustic resonances, so the part that a piezoelectric strain adds is left out.", "The product n³r is largest for about the same light and field as r.", "The ratio of n³r to the clamped permittivity along the field is largest for about the same light and field as r."]}, "run_times": {"this_property": ["r²SCAN DFPT Raman tensors and χ⁽²⁾ with their ground state (8 atoms, 72 k-points, 400-point k-mesh for the density and further k-points of its own for the field's response): 3.0 min on 16 vCPUs (AMD EPYC).", "r²SCAN DFPT Γ-point phonons, permittivity and Born charges with their ground state (8 atoms, 144 k-points, further k-points of its own for the field's response): 45 s on 16 vCPUs (AMD EPYC).", "Together these used 61 vCPU-minutes."]}}